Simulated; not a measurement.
{"formula": "TiFeCo6", "space_group": "P4/mmm", "property": "relaxed structure and formation energy", "method": {"name": "r²SCAN", "program": "dft", "known_error": "On magnetic metals in our tests, it missed measured formation enthalpies by 0.08 eV per atom and volumes by 2% on average. Its competing phases and elements may have used any of our builds. Put on one zero, their energies agreed within 0.13 meV per atom in nine of ten, but about one magnetic run in fifty ended in another state."}, "notes": ["A learned potential took the relaxation's first steps, and DFT finished it. No distortion of lower symmetry was looked for, except any that an order of spins or orbitals brings, so the crystal may be unstable against one.", "The hull is built from a list of measured and predicted phases of these elements, in the same method. Most of those were relaxed by a learned potential and then loosely by DFT, which in a few left the potential's cell as it was.", "In our tests the cohesive energies of 22 transition metals missed by 0.4 eV per atom on average, and a compound carries its elements' errors in proportion.", "The states at the Fermi level are averaged over about 0.1 eV.", "A label such as Co1 counts that element's sites, in the structure's order.", "The formation energy is relative to ω-Ti (lower in r²SCAN than its usual form), ferromagnetic bcc Fe and ferromagnetic fcc Co (lower in r²SCAN than its usual form).", "Our list of phases has no other structure of this formula, so none was compared.", "r²SCAN puts the magnetic metals Cr, Fe and Co too low in energy beside many of their compounds, so one that has been made can seem unstable, most of all where that element is among its competing phases. In our tests, the formation energies of CoSb, Co₂P, Zr₂Co, HfCo₂, FeGe, FeSi and Cr₃Si lay about 0.1 to 0.2 eV per atom above measured ones, but those of Pt's alloys with Cr or Fe (CrPt₃, FePt, FePt₃ and Fe₃Pt) lay about as far below.", "r²SCAN can give a metal moments that are too large, or that the real one lacks, and can choose the wrong order."], "structure": {"cell": {"a": 5.051, "c": 3.571}, "sites": [["Ti", "1a", 0, 0, 0], ["Fe", "1c", 0.5, 0.5, 0], ["Co", "2f", 0, 0.5, 0], ["Co", "4k", 0.2553, 0.2553, 0.5]], "relaxed_in": "r²SCAN", "before_relaxation": {"source": "a calculated one from the Alexandria database", "space_group": "P4/mmm", "cell": {"a": 5.047, "c": 3.584}, "sites": [["Ti", "1a", 0, 0, 0], ["Fe", "1c", 0.5, 0.5, 0], ["Co", "2f", 0, 0.5, 0], ["Co", "4k", 0.2571, 0.2571, 0.5]]}}, "values": {"formation_energy_eV_per_atom": -0.072, "energy_above_hull_meV_per_atom": 85, "cohesive_energy_eV_per_atom": 4.79, "band_gap_eV": 0.0, "states_at_fermi_level_per_eV_per_atom": 0.59, "unenhanced_sommerfeld_coefficient_mJ_per_K2_per_mol_of_atoms": 1.4, "density_g_per_cm3": 8.34, "volume_Å3_per_atom": 11.39, "magnetic_order": "ferrimagnetic", "kind_of_order_is_decided_in_this_method": true, "net_moment_μB_per_formula_unit": 11.32, "dimensions_of_bonding": 3, "is_polar": false, "nearest_neighbours_Å": {"Co–Co": 2.47, "Fe–Co": 2.5, "Ti–Co": 2.53}, "neighbours": {"Ti": "12 Co (4 at 2.53 and 8 at 2.55 Å) [cuboctahedron]", "Fe": "12 Co (8 at 2.50 and 4 at 2.53 Å) [cuboctahedron]", "Co1": "8 Co at 2.53 Å, 2 Ti at 2.53 Å and 2 Fe at 2.53 Å [cuboctahedron]", "Co2": "8 Co (2 at 2.47, 4 at 2.53 and 2 at 2.58 Å), 2 Fe at 2.50 Å and 2 Ti at 2.55 Å [cuboctahedron]"}, "shortest_distances_of_other_pairs_Å": {"Ti–Ti": 3.57, "Fe–Fe": 3.57, "Ti–Fe": 3.57}, "lowest_mixture_of_other_formulas": [{"formula": "Co", "share_of_atoms": 0.458}, {"formula": "Fe3Co4", "space_group": "I4/mmm", "share_of_atoms": 0.292, "formation_energy_eV_per_atom": -0.189, "structure_is_from": "Alexandria"}, {"formula": "TiCo", "space_group": "Pm-3m", "share_of_atoms": 0.25, "formation_energy_eV_per_atom": -0.408, "structure_is_from": "the Materials Project"}], "energy_above_that_mixture_meV_per_atom": 85}, "run_times": {"relaxation_and_ground_state": ["The learned potential PET-OMat, first guess at the structure, which DFT may not use (8 atoms): 9 s on 4 vCPUs (AMD EPYC).", "r²SCAN single point, 2 runs (8 atoms, spin-polarised): 21 s (175 k-points) and 45 s (504 k-points, light settings) on 4 vCPUs (AMD EPYC).", "r²SCAN relaxation, 3 runs (spin-polarised): from 11 s (8 atoms, 432 k-points, 6 steps) to 40 s (16 atoms, 216 k-points, 10 steps) on 16 vCPUs (AMD EPYC), summing to 62 s.", "r²SCAN single point, 12 runs: from 9 s (8 atoms, 504 k-points, light settings) to 42 s (16 atoms, 256 k-points, spin-polarised, light settings) on 4 vCPUs (AMD EPYC), summing to 4.9 min.", "r²SCAN single point, 8 runs (16 atoms, spin-polarised): from 13 s to 64 s (both of those: 256 k-points, light settings) on 16 vCPUs, summing to 5.1 min.", "r²SCAN single point with band energies (8 atoms, 900 k-points, bands at 228 k-points, spin-polarised): 17 s on 16 vCPUs (AMD EPYC).", "Together these used 2.1 vCPU-hours."]}}